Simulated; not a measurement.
{"property": "binding energies and charge levels of a defect pair", "host": "monoclinic HfO₂", "formula": "HfO2", "space_group": "P2_1/c", "defect": "Si on a site of Hf next to Y on a site of Hf", "symbol": "Si_Hf–Y_Hf", "method": "The defects' values and the gaps are calculated by DFT, and not measured. The main ones are the hybrid HSE06's, with PBE0's and r²SCAN's beside them where those were obtained. The program is the DFT code, a plane-wave PAW code, at 420 eV, with one mean-value k-point in each supercell. In every functional the cell is held at r²SCAN's lattice, and the host's sites and the distances between them are r²SCAN's. At each charge r²SCAN relaxed many starts in the small cell (sites, bonds made or broken, spins and random moves), and the best of those in the main cell. HSE06 then relaxed the best few at the charges that might be stable, with further starts where a carrier might settle on one atom. PBE0, whose gap is wider, relaxed HSE06's lowest states again. Charged cells have Kumagai and Oba's correction (Phys. Rev. B 89, 195205), by our own code, with the static permittivity. Band edges are the perfect crystal's in the same functional, a hybrid's from a coarse mesh plus r²SCAN's change to a fine one, and they aren't shifted to the measured gap. As a check of the size, r²SCAN's lowest structures were relaxed again in the large cell. There is no spin–orbit coupling, dispersion term or vibrational energy. Each run's spin is collinear and fixed. Open shells with no net spin were tried only on dangling bonds in a covalent crystal, or where some moments had turned over by themselves. Holes on separate anions were mostly tried only with parallel spins, so their net spin is undecided.", "known_error": "Against 60 measured levels of pairs, most of them in Si and none a deep one in an oxide, this method's HSE06 missed by 0.09 eV on average and by at most 0.42, so close levels or spins may be in the wrong order, and 14 of the 60 came out metastable or at or beyond a band's edge. Against 18 measured binding energies HSE06 missed by 0.21 eV on average and by at most 0.74, nearly always binding too strongly. Other functionals' values weren't checked against measurements. Levels in wide-gap oxides and nitrides are probably less sure, since they move with the share of exact exchange. The large cell moved about 95% of r²SCAN's levels and bindings by 0.09 eV or less, though it tends to move a layered host's further. Searching 61 defects again, with three times the random moves, found a lower state in HSE06 for 5 of them, by 0.2 to 0.5 eV, and at 7 of 183 stable charges.", "definitions": "The two parts are nearest neighbours of their kinds of site, and an interstitial lies beside its partner or on an atom beside it. A binding energy is the separate parts' energy less the pair's, so it's positive where they attract. At a fixed charge the parts share it in the cheapest way that their counted states allow, which may leave a hole (h⁺) or an electron (e⁻) to the crystal. At a given Fermi level each has its own stable charge, and electrons come and go at that level. A neutral defect is the lowest of its neutral state and its charged ones with their carriers given to the crystal, at the band's edge or self-trapped. Each charge has the lowest sites, shape and spin that were found for it, so a level may join states on unlike sites. Levels are thermodynamic. Stable charges, structures and unlabelled values are HSE06's. A level at or just beyond an edge is of a localised state, and may lie inside the real gap, above all where HSE06's is too narrow. Another functional's values are for the same charges, from its own valence band, and may lie outside its own gap. They're left out where no such state was obtained in it, or its lowest isn't counted. A state isn't counted if a carrier has over 30% of its weight spread on the far half of the atoms, so shallow, hydrogen-like levels are missing, and such a donor or acceptor shows as charged across the gap. Nor is one in which the host breaks down at an extreme charge, by joining its anions with more holes than the parts bring or by further atoms leaving their sites, though most that have a milder charge's shape do count, as do most pairs with v_O at +2. Such states weren't searched in full. A state's energy is its cell's less the perfect cell's, with its electrons exchanged at the valence band's top and no reservoir for its atoms. Its nearest atoms are in Å from its middle. An atom's moment is the spin in its share of the cell, which can be a neighbour's dangling bond's. A small v is a vacancy.", "notes_with_values_in_HSE06_unless_they_name_another_method": ["Some of these results are doubtful; see the notes after them."], "band_gap_eV": {"HSE06": 5.69, "PBE0": 6.45, "r2SCAN": 4.59}, "binding_energies": {"at_fixed_charge": [{"reaction": "Si_Hf(+1) + Y_Hf(+1) → Si_Hf–Y_Hf(+2)", "doubt": "Undecided, since in HSE06 it would move by -0.9 eV with the rearranged states that aren't counted.", "binding_eV": {"HSE06": 0.56, "PBE0": 0.56}}, {"reaction": "Si_Hf(+1) + Y_Hf(0) → Si_Hf–Y_Hf(+1)", "doubt": "Undecided, since in HSE06 it would move by +0.8 eV with the rearranged states that aren't counted.", "binding_eV": {"HSE06": 0.61, "PBE0": 0.61}}, {"reaction": "Si_Hf(+1) + Y_Hf(-1) → Si_Hf–Y_Hf(0)", "binding_eV": {"HSE06": 0.73, "PBE0": 0.74, "r2SCAN": 0.72, "r2SCAN_in_the_large_cell": 0.72}}, {"reaction": "Si_Hf(0) + Y_Hf(-1) → Si_Hf–Y_Hf(-1)", "binding_eV": {"HSE06": 0.45, "PBE0": 0.44, "r2SCAN": 0.42, "r2SCAN_in_the_large_cell": 0.44}}, {"reaction": "Si_Hf(-1) + Y_Hf(-1) → Si_Hf–Y_Hf(-2)", "binding_eV": {"HSE06": 0.08, "PBE0": 0.08, "r2SCAN": 0.07, "r2SCAN_in_the_large_cell": 0.06}}, {"reaction": "Si_Hf(-2) + Y_Hf(-1) → Si_Hf–Y_Hf(-3)", "binding_eV": {"HSE06": -0.15, "PBE0": -0.15, "r2SCAN": -0.15, "r2SCAN_in_the_large_cell": -0.13}}], "by_fermi_level_in_HSE06": [{"fermi_level": "the host's own trapped hole's", "reaction": "Si_Hf(+1) + Y_Hf(+1) → Si_Hf–Y_Hf(+2)", "binding_eV": {"HSE06": 0.56}}, {"fermi_level": "mid-gap", "reaction": "Si_Hf(0) + Y_Hf(-1) → Si_Hf–Y_Hf(-1)", "binding_eV": {"HSE06": 0.45}}, {"fermi_level": "the conduction band's bottom", "reaction": "Si_Hf(-2) + Y_Hf(-1) → Si_Hf–Y_Hf(-3)", "binding_eV": {"HSE06": -0.15}}], "between_neutral_defects_in_HSE06": {"binding_eV": {"HSE06": 0.96}, "with_their_carriers_in_the_crystal": []}}, "stable_charges_in_HSE06": [2, 1, 0, -1, -2, -3], "charge_transition_levels": [{"transition": "(+2/+1)", "above_valence_band_eV": {"HSE06": 0.2, "PBE0": 0.58}, "below_conduction_band_in_HSE06_eV": 5.48}, {"transition": "(+1/0)", "above_valence_band_eV": {"HSE06": 0.34, "PBE0": 0.72}, "below_conduction_band_in_HSE06_eV": 5.34}, {"transition": "(0/-1)", "above_valence_band_eV": {"HSE06": 0.98, "PBE0": 1.37, "r2SCAN": 0.41, "r2SCAN_in_the_large_cell": 0.37}, "below_conduction_band_in_HSE06_eV": 4.71}, {"transition": "(-1/-2)", "above_valence_band_eV": {"HSE06": 5.07, "PBE0": 5.46, "r2SCAN": 4.24, "r2SCAN_in_the_large_cell": 4.3}, "below_conduction_band_in_HSE06_eV": 0.61}, {"transition": "(-2/-3)", "above_valence_band_eV": {"HSE06": 5.23, "PBE0": 5.62, "r2SCAN": 4.54, "r2SCAN_in_the_large_cell": 4.52}, "below_conduction_band_in_HSE06_eV": 0.46}], "parts_alone": {"Si_Hf": {"stable_charges_in_HSE06": [1, 0, -1, -2], "charge_transition_levels": [{"transition": "(+1/0)", "above_valence_band_eV": {"HSE06": 0.7, "PBE0": 1.07, "r2SCAN": 0.11, "r2SCAN_in_the_large_cell": 0.09}, "below_conduction_band_in_HSE06_eV": 4.99}, {"transition": "(0/-1)", "above_valence_band_eV": {"HSE06": 4.7, "PBE0": 5.1, "r2SCAN": 3.89, "r2SCAN_in_the_large_cell": 3.93}, "below_conduction_band_in_HSE06_eV": 0.98}, {"transition": "(-1/-2)", "above_valence_band_eV": {"HSE06": 4.99, "PBE0": 5.39, "r2SCAN": 4.33, "r2SCAN_in_the_large_cell": 4.33}, "below_conduction_band_in_HSE06_eV": 0.69}]}, "Y_Hf": {"stable_charges_in_HSE06": [1, 0, -1], "charge_transition_levels": [{"transition": "(+1/0)", "above_valence_band_eV": {"HSE06": 0.25, "PBE0": 0.63}, "below_conduction_band_in_HSE06_eV": 5.44}, {"transition": "(0/-1)", "above_valence_band_eV": {"HSE06": 0.47, "PBE0": 0.85}, "below_conduction_band_in_HSE06_eV": 5.22}]}}, "states": [{"method": "HSE06", "charge": 2, "stable_for_fermi_levels_eV": [0.0, 0.2], "net_spin_μB": 3, "structure": "One Y lies on a 7-fold site of Hf, with 7 O at 2.17 to 2.69 Å. One Si lies 0.56 Å from a 7-fold site of Hf, with 5 O at 1.65 to 1.82 Å. Those two atoms are 4.06 Å apart. Its largest moments, in μB, are 0.74 on O, 0.69 on O, 0.66 on O, 0.41 on O and 0.27 on O.", "energy_eV": {"HSE06": 26962.307}, "of_which_Kumagai_Oba_correction_eV": -0.21, "nearest_atoms": ["Y 1.36 -1.48 -0.29", "Si -1.36 1.48 0.29", "O 0.11 2.23 0.45", "O -0.87 0.02 -0.51", "O -2.47 2.40 1.27", "O -2.13 2.22 -1.12", "O -0.89 0.40 1.67", "O 2.04 0.00 1.15", "O 0.45 -2.32 -2.11", "O -0.04 -2.97 0.60", "O 2.48 0.02 -1.54", "O 2.92 -2.73 -1.34", "O 2.47 -2.67 1.36", "O -3.31 -0.25 1.20", "O -2.89 -0.24 -1.66", "O -0.28 -2.23 2.80"], "next_state_found": {"method": "HSE06", "higher_by_eV": {"HSE06": 0.11}, "net_spin_μB": 3, "structure": "One Y lies on a 7-fold site of Hf, with 7 O at 2.14 to 2.72 Å. One Si lies 0.57 Å from a 7-fold site of Hf, with 5 O at 1.65 to 1.84 Å. Those two atoms are 4.05 Å apart. Its largest moments, in μB, are 0.76 on O, 0.71 on O, 0.64 on O and 0.47 on O."}}, {"method": "HSE06", "charge": 1, "stable_for_fermi_levels_eV": [0.2, 0.34], "net_spin_μB": 2, "structure": "One Y lies on a 7-fold site of Hf, with 7 O at 2.15 to 2.68 Å. One Si lies 0.56 Å from a 7-fold site of Hf, with 5 O at 1.65 to 1.82 Å. Those two atoms are 4.06 Å apart. Its largest moments, in μB, are 0.75 on O, 0.69 on O and 0.39 on O.", "energy_eV": {"HSE06": 26962.51}, "of_which_Kumagai_Oba_correction_eV": -0.185, "nearest_atoms": ["Y 1.33 -1.50 -0.29", "Si -1.33 1.50 0.29", "O 0.13 2.25 0.44", "O -0.84 0.04 -0.51", "O -2.44 2.43 1.27", "O -2.11 2.24 -1.12", "O -0.85 0.42 1.67", "O 0.13 -3.13 0.44", "O 2.05 0.01 1.14", "O 0.53 -2.21 -2.23", "O 2.95 -2.71 -1.35", "O 2.50 0.05 -1.54", "O 2.53 -2.63 1.35", "O -3.27 -0.21 1.19", "O -2.87 -0.20 -1.68"], "next_state_found": {"method": "HSE06", "higher_by_eV": {"HSE06": 0.08}, "net_spin_μB": 2, "structure": "One Y lies on a 7-fold site of Hf, with 7 O at 2.13 to 2.85 Å. One Si lies 0.48 Å from a 7-fold site of Hf, with 5 O at 1.66 to 1.84 Å. Those two atoms are 4.02 Å apart. Its largest moments, in μB, are 0.78 on O, 0.50 on O and 0.46 on O."}}, {"method": "HSE06", "charge": 0, "stable_for_fermi_levels_eV": [0.34, 0.98], "net_spin_μB": 1, "structure": "One Y lies on a 7-fold site of Hf, with 7 O at 2.14 to 2.77 Å. One Si lies 0.45 Å from a 7-fold site of Hf, with 5 O at 1.67 to 1.84 Å. Those two atoms are 3.99 Å apart. Its largest moments, in μB, are 0.50 on O and 0.46 on O.", "energy_eV": {"HSE06": 26962.852}, "of_which_Kumagai_Oba_correction_eV": 0, "nearest_atoms": ["Y 1.34 -1.45 -0.29", "Si -1.34 1.45 0.29", "O 0.15 2.20 0.37", "O -0.99 0.02 -0.63", "O -2.43 2.49 1.25", "O -0.84 0.53 1.79", "O -2.11 2.33 -1.13", "O 0.16 -3.08 0.44", "O 2.07 0.06 1.14", "O 0.54 -2.14 -2.24", "O 2.97 -2.64 -1.35", "O 2.51 0.11 -1.55", "O 2.54 -2.58 1.35", "O -3.22 -0.11 1.16", "O -2.82 -0.15 -1.69"], "next_state_found": {"method": "HSE06", "higher_by_eV": {"HSE06": 0.02}, "net_spin_μB": 1, "structure": "One Si lies 0.35 Å from a 7-fold site of Hf, with 6 O at 1.76 to 1.99 Å. One Y lies on a 7-fold site of Hf, with 7 O at 2.14 to 2.66 Å. Those two atoms are 3.99 Å apart. Its largest moments, in μB, are 0.52 on O and 0.44 on O."}}, {"method": "HSE06", "charge": -1, "stable_for_fermi_levels_eV": [0.98, 5.07], "net_spin_μB": 0, "structure": "One Si lies 0.78 Å from a 7-fold site of Hf, with 4 O at 1.63 to 1.70 Å. One Y lies on a 7-fold site of Hf, with 7 O at 2.13 to 2.37 Å. Those two atoms are 3.93 Å apart.", "energy_eV": {"HSE06": 26963.831}, "of_which_Kumagai_Oba_correction_eV": 0.354, "nearest_atoms": ["Si -1.18 1.51 0.43", "Y 1.18 -1.51 -0.43", "O -0.21 0.20 0.37", "O -0.55 2.56 -0.65", "O -0.67 1.96 1.94", "O -2.77 2.01 0.78", "O -0.59 -2.65 -0.78", "O 0.47 -0.84 -2.42", "O 1.97 -3.06 1.03", "O 2.88 -0.36 -1.47", "O 2.36 -0.44 1.24", "O 2.40 -3.12 -1.66", "O -2.83 -0.63 1.27", "Hf 0.90 0.62 2.25", "O -2.87 2.24 -1.85"], "next_state_found": {"method": "HSE06", "higher_by_eV": {"HSE06": 0.03}, "net_spin_μB": 0, "structure": "One Si lies 0.54 Å from a 7-fold site of Hf, with 4 O at 1.62 to 1.70 Å. One Y lies on a 7-fold site of Hf, with 7 O at 2.14 to 2.35 Å. Those two atoms are 3.02 Å apart."}}, {"method": "HSE06", "charge": -2, "stable_for_fermi_levels_eV": [5.07, 5.23], "net_spin_μB": 1, "structure": "One Si lies 0.63 Å from a 7-fold site of Hf, with 3 O at 1.64 to 1.69 Å. One Y lies on a 7-fold site of Hf, with 7 O at 2.15 to 2.37 Å. Those two atoms are 3.74 Å apart. Its largest moments, in μB, are 0.60 on Si.", "energy_eV": {"HSE06": 26968.906}, "of_which_Kumagai_Oba_correction_eV": 0.887, "nearest_atoms": ["Si -1.17 1.43 0.33", "Y 1.17 -1.43 -0.33", "O 0.04 0.32 0.41", "O -0.56 2.70 -0.56", "O -0.93 1.94 1.92", "O -0.67 -2.49 -0.65", "O 1.90 -2.94 1.16", "O 0.41 -0.72 -2.33", "O 2.82 -0.21 -1.36", "O 2.33 -3.00 -1.55", "O 2.35 -0.30 1.39", "O -3.41 2.44 1.23", "O -2.90 -0.45 1.37", "O -2.44 -0.36 -1.45", "O -2.96 2.38 -1.67", "Hf 0.82 0.76 2.34"], "next_state_found": {"method": "HSE06", "higher_by_eV": {"HSE06": 0.1}, "net_spin_μB": 1, "structure": "One Si lies 0.56 Å from a 7-fold site of Hf, with 3 O at 1.65 to 1.71 Å. One Y lies on a 7-fold site of Hf, with 7 O at 2.16 to 2.34 Å. Those two atoms are 3.47 Å apart. Its largest moments, in μB, are 0.59 on Si."}}, {"method": "HSE06", "charge": -3, "stable_for_fermi_levels_eV": [5.23, 5.69], "net_spin_μB": 0, "structure": "One Si lies 0.51 Å from a 7-fold site of Hf, with 3 O at 1.72 to 1.84 Å. One Y lies on a 7-fold site of Hf, with 7 O at 2.15 to 2.38 Å. Those two atoms are 3.72 Å apart.", "energy_eV": {"HSE06": 26974.131}, "of_which_Kumagai_Oba_correction_eV": 1.625, "nearest_atoms": ["Si -1.21 1.39 0.27", "Y 1.21 -1.39 -0.27", "O 0.21 0.42 0.43", "O -0.47 2.77 -0.54", "O -0.88 1.98 1.98", "O -0.63 -2.45 -0.60", "O 1.94 -2.91 1.20", "O 0.45 -0.70 -2.29", "O 2.86 -0.19 -1.32", "O 2.37 -2.98 -1.51", "O 2.43 -0.28 1.44", "O -3.48 2.53 1.34", "O -2.46 -0.41 -1.48", "O -2.94 -0.49 1.44", "O -2.95 2.43 -1.69", "Hf 0.82 0.81 2.35"], "next_state_found": {"method": "HSE06", "higher_by_eV": {"HSE06": 0.1}, "net_spin_μB": 0, "structure": "One Si lies 0.47 Å from a 7-fold site of Hf, with 3 O at 1.76 to 1.78 Å. One Y lies on a 7-fold site of Hf, with 7 O at 2.16 to 2.35 Å. Those two atoms are 3.00 Å apart."}}, {"method": "HSE06", "charge": -4, "stable_for_fermi_levels_eV": null, "net_spin_μB": 1, "structure": "One Y lies on a 7-fold site of Hf, with 7 O at 2.16 to 2.35 Å. One Si lies 0.47 Å from a 7-fold site of Hf, with 3 O at 1.72 to 1.82 Å. Those two atoms are 3.50 Å apart. Its largest moments, in μB, are 0.27 on Hf.", "energy_eV": {"HSE06": 26980.459}, "of_which_Kumagai_Oba_correction_eV": 2.447}, {"method": "HSE06", "charge": -5, "stable_for_fermi_levels_eV": null, "net_spin_μB": 0, "structure": "One Y lies on a 7-fold site of Hf, with 7 O at 2.16 to 2.34 Å. One Si lies between the sites, with 2 O at 1.68 to 1.72 Å and 2 Hf at 2.71 to 2.73 Å. A 7-fold site of Hf is empty, 3.90 Å from the Y and 1.72 Å from the Si. Those two atoms are 3.03 Å apart.", "energy_eV": {"HSE06": 26986.381}, "of_which_Kumagai_Oba_correction_eV": 3.516}], "search": {"charges_tried": [-5, -4, -3, -2, -1, 0, 1, 2], "r2SCAN_relaxations_in_the_small_cell": 463, "r2SCAN_relaxations_in_the_main_cell": 61, "HSE06_relaxations": 43}, "host_crystal": {"lattice": "relaxed in r²SCAN", "primitive_cell_Å": ["5.1140 0.0000 -0.0063", "0.0000 5.1815 0.0000", "-0.8642 0.0000 5.2243"], "atoms_Å": ["Hf 0.8923 0.2168 1.5230", "Hf 3.3574 4.9648 3.6950", "Hf 3.7896 2.8075 1.0828", "Hf 0.4602 2.3740 4.1351", "O -0.1845 3.8465 2.7241", "O 4.4343 1.3350 2.4938", "O 4.0022 1.2557 5.1060", "O 0.2476 3.9258 0.1120", "O 1.6318 0.8613 3.4243", "O 2.6180 4.3202 1.7937", "O 2.1859 3.4521 4.4058", "O 2.0639 1.7294 0.8121"], "static_permittivity_in_r2SCAN_xx_yy_zz": [19.8, 18.3, 15.0], "supercells": {"small": {"atoms": 96, "nearest_image_Å": 10.6}, "main": {"atoms": 144, "nearest_image_Å": 12.4, "matrix": [[-1, 2, -1], [1, 2, 1], [2, -1, -1]], "k_point": [0.23, -0.23, -0.208]}, "large": {"atoms": 288, "nearest_image_Å": 15.9}}}, "notes_on_the_results": {"notes_with_values_in_HSE06_unless_they_name_another_method": ["Si_Hf–Y_Hf(-2) has more electrons than such parts usually hold, near the conduction band, so some may be the host's own.", "Si_Hf–Y_Hf(-3) has more electrons than such parts usually hold, near the conduction band, so some may be the host's own.", "Si_Hf–Y_Hf(+1) has a state in which atoms of the host have joined or left their sites to take the further holes, which isn't counted. It would lie under the less positive charges for a Fermi level below 1.25 eV. The state that is given lies 1.18 eV above it.", "Si_Hf(-2) has more electrons than such parts usually hold, near the conduction band, so some may be the host's own.", "Y_Hf(+1) has a state in which atoms of the host have joined or left their sites to take the further holes, which isn't counted. It would lie under the less positive charges for a Fermi level below 0.79 eV. The state that is given lies 0.87 eV above it.", "Y_Hf(+2) has a state in which atoms of the host have joined or left their sites to take the further holes, which isn't counted. It would lie under the less positive charges for a Fermi level below 0.56 eV.", "In HSE06 the host traps a hole by itself, 0.10 eV from the band's edge, so a further one that a defect holds no more than 0.05 eV deeper isn't counted."]}, "run_times": ["search of many r²SCAN relaxations, four at a time, in the small cell, 10 runs (96 atoms): 1,980 to 4,226 s each on 16 vCPUs (AMD EPYC).", "r²SCAN relaxation, in the main cell, 63 runs: 79 to 677 s each on 8 vCPUs (AMD EPYC, Intel Xeon).", "HSE06 band edges, in the primitive cell (12 atoms): 17 s on 32 vCPUs (AMD EPYC).", "r²SCAN band edges, in the primitive cell, 2 runs (12 atoms): 8 to 42 s each on 32 vCPUs (AMD EPYC).", "HSE06 relaxation, in the main cell, 44 runs: 7 to 36 s each on one H100.", "r²SCAN relaxation, in the large cell: 94 s on 32 vCPUs (AMD EPYC).", "r²SCAN relaxation, in the large cell, 5 runs: 7 to 14 s each on one H100.", "PBE0 relaxation, in the main cell, 7 runs: 6 to 16 s each on one H100.", "PBE0 band edges, in the primitive cell (12 atoms): 15 s on 32 vCPUs (AMD EPYC)."]}